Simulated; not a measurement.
{"formula": "Co3Pt", "space_group": "Cmmm", "property": "electric field gradients and quadrupole couplings", "method": {"name": "r²SCAN", "program": "dft", "known_error": "These runs use the DFT code's usual PAW data, as the ground state did."}, "notes": ["The gradients are for atoms at rest. Vzz is the tensor's principal value of largest size. A coupling is the size of eQVzz/h, for the isotope's tabulated quadrupole moment Q (Stone, IAEA, INDC(NDS)-0833, 2021). A site's number counts its element's sites in the structure's order.", "Spin–orbit coupling is left out, which can move the gradients at and beside Pt. In our tests it moved some heavy elements' by next to nothing, and Bi's in Bi₂Se₃ by over half.", "We haven't compared a gradient at Pt with measurement, so the known error doesn't cover it.", "The gradients are those of the magnetic state, whose order, uneven filling of the orbitals or slight distortion can give a site a gradient or an asymmetry that the structure's symmetry forbids. Where it makes a site's atoms differ, the largest is given. An NQR line leaves out the hyperfine field of that order, which would split it.", "The remaining notes are on the crystal's structure and ground state.", "r²SCAN puts the magnetic metals Cr, Fe and Co too low in energy beside many of their compounds, so one that has been made can seem unstable, most of all where that element is among its competing phases.", "r²SCAN can give a metal moments that are too large, or that the real one lacks, and can choose the wrong order."], "caution": "Some of these results are doubtful; see the notes after them.", "values": {"sites": {"Co1": {"Vzz_1e21_V_per_m2": 2.38, "asymmetry": 0.47, "isotope": "59Co", "quadrupole_coupling_size_MHz": 24.2, "highest_NQR_line_MHz": 5.06}, "Co2": {"Vzz_1e21_V_per_m2": 2.14, "asymmetry": 0.12, "isotope": "59Co", "quadrupole_coupling_size_MHz": 21.7, "highest_NQR_line_MHz": 4.65}, "Pt": {"Vzz_1e21_V_per_m2": 6.95, "asymmetry": 0.83, "Vzz_axis": "along b"}}}, "structure": {"cell": {"a": 5.221, "b": 7.1, "c": 2.646}, "sites": [["Co", "2a", 0, 0, 0], ["Co", "4f", 0.25, 0.25, 0.5], ["Pt", "2b", 0.5, 0, 0]], "relaxed_in": "r²SCAN", "starting_structure": "a calculated one from the Alexandria database"}, "ground_state": {"method": "r²SCAN", "program": "dft", "energy_above_hull_meV_per_atom": 96, "magnetic_order": "ferromagnetic"}, "notes_on_the_results": {"notes": ["By Löwdin's projections in the DFT code, Pt's d orbitals hold 9.04 electrons, and dxy + dx²−y² − (dxz + dyz)/2 − dz² is 0.00, with z along the axis of Vzz. These counts move charge from anions to cations, so they compare only between sites with like neighbours, and to about 0.03 electron. A positive imbalance makes Vzz more positive, but uneven p orbitals, which aren't counted, often outweigh it.", "The gradient at Pt is what is left of large parts that cancel.", "At Co1 and Co2, a coarser mesh of k-points may change the gradient by up to a quarter, or by 0.04 × 10²¹ V/m² where it is small.", "Where the asymmetry is near 1, Vzz's sign and axis say little.", "The remaining notes are on the crystal's structure and ground state.", "The crystal lies 96 meV per atom above another structure of this formula, one from the Materials Project in space group P6_3/mmc."]}, "run_times": {"this_property": ["r²SCAN single point with electric field gradients (4 atoms, 20,328 k-points, spin-polarised): 3.4 min on 16 vCPUs (Intel Xeon).", "r²SCAN single point with electric field gradients on a coarser k-mesh as a check (4 atoms, 8,192 k-points, spin-polarised): 82 s on 16 vCPUs (Intel Xeon).", "r²SCAN single point (4 atoms, 4,394 k-points, spin-polarised): 85 s on 16 vCPUs (Intel Xeon).", "Together these used 99 vCPU-minutes."]}}